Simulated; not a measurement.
{"formula": "Tl6TeO6", "space_group": "R-3", "property": "surface energy and band edges", "of": {"face": "(1 1 -2 0)", "termination": "Tl, with O at 0.44 Å beneath it as cut"}, "method": {"name": "r²SCAN on a slab, with HSE06 for the band edges that are marked so", "program": "dft", "known_error": "In our tests on ten faces, ionisation energies were on average 0.4 eV off in HSE06 and 0.8 in r²SCAN, and up to 1.1 and 1.7 too low (MgO), and seven faces' affinities 0.3 and 0.4 eV off on average, and up to 0.9 and 1.2; the surface energy is untested."}, "notes": ["The band edges are the crystal's own, and leave out the face's states in the gap.", "The cut breaks 7.6 Tl–O (2.47 Å) bonds per nm², besides 7.6 Tl–O (2.89 Å) contacts, for the two new faces together.", "The slab is bare and stoichiometric. A learned potential (PET-OMat) chose its cut and starting positions, from which r²SCAN relaxed it, with its middle held. A reconstruction may have been missed.", "The remaining notes are on the crystal's structure and ground state.", "The gap in r²SCAN is typically 20 to 30% too narrow, by our tests."], "caution": "Some of these results are doubtful; see the notes after them.", "values": {"surface_energy_J_per_m2": 0.19, "ionisation_energy_eV": 4.81, "electron_affinity_eV": 2.68, "ionisation_energy_hse06_eV": 5.06, "electron_affinity_hse06_eV": 2.54, "gap_at_face_eV": 2.0, "empty_surface_states_below_conduction_bottom_eV": 0.14, "tensile_surface_stress_averaged_over_directions_N_per_m": 0.3, "outer_atoms_move_out_from_slab_middle_A": {"Tl": 0.74}}, "structure": {"cell": {"a": 9.647, "c": 9.426}, "sites": [["Tl", "18f", 0.0507, 0.2364, 0.6707], ["Te", "3a", 0, 0, 0], ["O", "18f", 0.1657, 0.1654, 0.8809]], "relaxed_in": "r²SCAN", "starting_structure": "a calculated one from the Materials Project", "slab": {"atoms": 65, "thickness_A": 24.1, "surface_cell": {"a": 6.39, "b": 8.4, "gamma": 102.1}}}, "ground_state": {"method": "r²SCAN", "program": "dft", "energy_above_hull_meV_per_atom": 0, "magnetic_order": "none"}, "notes_on_the_results": {"notes": ["Relaxing moves Tl atoms by up to 2.0 Å, so the values are of a face that has rearranged, and may no longer end as it was cut.", "The values leave out spin–orbit coupling, which takes the crystal's gap from 2.13 to 2.04 eV, and can move both band edges.", "The remaining notes are on the crystal's structure and ground state.", "The crystal's relaxation moved far from the starting structure."]}, "run_times": {"this_property": ["The learned potential PET-OMat, first guess at the structure, which DFT may not use (13 atoms): 11 s on 4 vCPUs (Intel Xeon).", "The learned potential PET-OMat, screening and relaxations of candidate slabs, 3 runs (at most 128 atoms): from 60 s (1 face) to 9.4 min (14 faces) on 16 vCPUs (AMD EPYC), summing to 12 min.", "r²SCAN relaxation in a fixed cell, 6 runs (cell with vacuum): from 16 s (39 atoms, 6 k-points, 5 steps) to 1.8 min (65 atoms, 6 k-points, 17 steps) on 16 vCPUs, summing to 3.9 min.", "r²SCAN single point, 6 runs (cell with vacuum): from 15 s (39 atoms, 16 k-points) to 73 s (65 atoms, 12 k-points) on 16 vCPUs, summing to 3.2 min.", "r²SCAN single point, 6 runs: from 16 s (13 atoms, 4×4×4 k-mesh) to 64 s (39 atoms, 4 k-points, cell with vacuum) on 4 vCPUs (Intel Xeon), summing to 3.8 min.", "r²SCAN single point with band energies, 3 runs (cell with vacuum): from 24 s (39 atoms, 16 k-points, bands at 20 k-points) to 86 s (65 atoms, 12 k-points, bands at 20 k-points) on 16 vCPUs, summing to 2.8 min.", "r²SCAN single point with band energies (13 atoms, 54 k-points, bands at 1 k-point): 6 s on 4 vCPUs (Intel Xeon).", "HSE06 single point with band energies (13 atoms, 54 k-points, bands at 4 k-points): 39 s on 16 vCPUs (Intel Xeon).", "HSE06 single point, 3 runs (4 k-points, cell with vacuum): from 41 s (26 atoms) to 1.8 min (39 atoms) on 16 vCPUs (Intel Xeon), summing to 3.2 min.", "Together these used 7.1 vCPU-hours.", "These runs were for 3 cuts of its faces together."]}}